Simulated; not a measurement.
{"formula": "Sr2MgFeO6", "space_group": "Fm-3m", "property": "plasma frequency and Fermi velocity", "method": {"name": "r²SCAN+U (U = 2.5 eV on Fe)", "program": "The DFT code and BoltzTraP2 26.3.1", "known_error": "In our tests on 28 metals, its plasma frequencies missed the measured ones by 13% in the median and were mostly too high, most of all in the magnets Fe and FeSn, at 1.7 and 2.6 times the measured."}, "notes": ["BoltzTraP2 interpolated the bands from 165 irreducible k-points. The sums over the Fermi surface are at 300 K, without spin–orbit coupling. The plasma frequency is Drude's, unscreened. All electrons are taken to have one mean free path λ, which isn't calculated. Correlations that make electrons heavier are left out.", "These figures depend on the U, and this method can leave a real Mott insulator metallic.", "These are the figures of the magnetic order that is given, and can change much with that order.", "The remaining notes are on the crystal's structure and ground state.", "r²SCAN+U can choose the wrong magnetic order, or give one to a crystal that really has none."], "caution": "The crystal's structure or ground state is in some doubt; see the notes after the results.", "values": {"plasma_frequency_eV": 2.1, "rms_fermi_velocity_1e5_m_per_s": 2.69, "resistivity_times_mean_free_path_1e-16_ohm_m2": 31.6, "spin_polarisation_of_current_percent": -100}, "structure": {"cell": {"a": 7.736}, "sites": [["Sr", "8c", 0.25, 0.25, 0.25], ["Mg", "4a", 0, 0, 0], ["Fe", "4b", 0.5, 0.5, 0.5], ["O", "24e", 0.2625, 0, 0]], "relaxed_in": "r²SCAN+U (U = 2.5 eV on Fe)", "starting_structure": "a calculated one from the Alexandria database"}, "ground_state": {"method": "r²SCAN+U", "program": "dft", "energy_above_hull_meV_per_atom": 57, "magnetic_order": "ferromagnetic"}, "notes_on_the_results": {"notes": ["The mean plasma frequency is 0.00 eV for the majority spin and 2.10 eV for the minority spin, which add in squares. In these sums the two spins have 0.00 and 0.27 states per eV and atom. With one relaxation time, the current's spin polarisation is 100%, in favour of the minority spin.", "The remaining notes are on the crystal's structure and ground state.", "The Fe ions lie on a symmetry axis and, by a rough count from the net moment, may have their d level partly filled. Uniform strains that split it led to no clearly lower state, but no run started from a Jahn–Teller distortion that alternates from ion to ion. So r²SCAN+U could have missed a gap that needs such a distortion, or an order of the orbitals or charges.", "The crystal comes out as a metal with its U, which suits insulators: a U favours moments, and an order of charges or orbitals that would open a gap can be missed."]}, "run_times": {"this_property": ["r²SCAN+U single point with band energies, 5 runs (10 atoms, 1,024 k-points, spin-polarised): from 8 s (bands at 72 k-points) to 19 s (bands at 320 k-points) on 16 vCPUs (AMD EPYC), summing to 65 s.", "BoltzTraP2, band interpolation and Boltzmann transport, 3 runs (10 atoms, 9 bands): from 3 s (72 irreducible k-points) to 4 s (165 irreducible k-points) on 4 vCPUs (AMD EPYC), summing to 11 s.", "Together these used 18 vCPU-minutes."]}}